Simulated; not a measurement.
{"formula": "LiSrAl3N4", "space_group": "P-1", "property": "Seebeck coefficient against doping and temperature", "of": {"carriers": "electrons"}, "method": {"name": "Boltzmann equation at a constant relaxation time, on r²SCAN's bands with spin–orbit coupling", "program": "The DFT code and BoltzTraP2 26.3.1", "known_error": "In our only tests with gaps over 1 eV in r²SCAN, on three oxides and TiCoSb, whose gaps reach 2.2 eV, it fell short of all 14 measured coefficients, typically by a third. Our checks add no k-points between the lines that a note describes, so a value can occasionally be off by several times what they show, above all where many bands cross near an edge, as in a supercell."}, "notes": ["Each mass is that of one parabolic band with as many electrons and the same conductivity or Seebeck coefficient.", "The values without an axis are for grains of all orientations side by side. In so low a symmetry the axes are the conductivity's principal ones, which are found anew at each doping and temperature.", "While one sign of carrier conducts, the coefficient depends on how the relaxation time changes with energy, and not on its length. The second set of values has scattering in proportion to the density of states, which in doped crystals missed measurements by more, nearly always falling short, and sometimes had the wrong sign.", "Doping only moves the Fermi level in the static crystal's bands, which is crude at 10²¹ per cm³. Phonon drag and polarons are left out, and whether the crystal can be so doped or so heated isn't calculated.", "The remaining notes are on the crystal's structure and ground state.", "The gap in r²SCAN is typically 20 to 30% too narrow, by our tests."], "values": {"net_doping_per_cm3": [1e+18, 1e+19, 1e+20, 1e+21], "seebeck_coefficient_microvolt_per_K": {"300 K": [-443, -257, -140, -51], "600 K": [-605, -410, -235, -91], "900 K": [-679, -482, -291, -119]}, "seebeck_coefficient_with_scattering_by_density_of_states_microvolt_per_K": {"300 K": [-356, -165, -33, -29], "600 K": [-477, -283, -120, -60], "900 K": [-564, -368, -190, -81]}, "seebeck_coefficient_by_axis_microvolt_per_K": {"best conducting": {"300 K": [-428, -238, -171, -55], "600 K": [-643, -447, -261, -97], "900 K": [-702, -504, -308, -123]}, "second": {"300 K": [-483, -300, -107, -45], "600 K": [-567, -372, -200, -82], "900 K": [-647, -450, -263, -110]}, "third": {"300 K": [-425, -239, -134, -46], "600 K": [-594, -399, -230, -86], "900 K": [-673, -476, -286, -118]}}, "conductivity_over_relaxation_time_1e18_per_ohm_m_s": {"300 K": [0.047, 0.46, 3.8, 34], "600 K": [0.039, 0.38, 3.6, 33], "900 K": [0.035, 0.35, 3.4, 31]}, "conductivity_over_relaxation_time_by_axis_1e18_per_ohm_m_s": {"best conducting": {"300 K": [0.062, 0.6, 4.7, 55], "600 K": [0.048, 0.49, 5.1, 54], "900 K": [0.051, 0.51, 5.2, 52]}, "second": {"300 K": [0.041, 0.41, 4.2, 24], "600 K": [0.04, 0.39, 3.4, 23], "900 K": [0.031, 0.31, 2.8, 22]}, "third": {"300 K": [0.038, 0.36, 2.6, 22], "600 K": [0.028, 0.27, 2.5, 22], "900 K": [0.024, 0.24, 2.3, 21]}}, "fermi_level_above_the_conduction_band_bottom_eV": {"300 K": [-0.06, 0.0, 0.1, 0.28], "600 K": [-0.2, -0.08, 0.05, 0.27], "900 K": [-0.38, -0.2, -0.01, 0.25]}, "conductivity_mass_in_electron_masses": {"300 K": [0.6, 0.62, 0.74, 0.84], "600 K": [0.73, 0.74, 0.77, 0.86], "900 K": [0.8, 0.8, 0.82, 0.89]}, "seebeck_mass_in_electron_masses": {"300 K": [0.68, 0.72, 1.2, 1.7], "600 K": [1.2, 1.2, 1.4, 1.6], "900 K": [1.4, 1.4, 1.5, 1.5]}, "highest_power_factor_over_relaxation_time_1e10_W_per_m_K2_s": {"300 K": 11, "600 K": 30, "900 K": 47}, "doping_at_that_power_factor_per_cm3": {"300 K": 3e+20, "600 K": 5e+20, "900 K": 6e+20}, "seebeck_coefficient_at_that_power_factor_microvolt_per_K": {"300 K": -94, "600 K": -128, "900 K": -152}, "with_a_coefficient_of_at_least_100_microvolt_per_K": {"highest_power_factor_over_relaxation_time_1e10_W_per_m_K2_s": {"300 K": 11}, "doping_at_that_power_factor_per_cm3": {"300 K": 3e+20}, "seebeck_coefficient_at_that_power_factor_microvolt_per_K": {"300 K": -100}}, "gap_of_these_bands_eV": 3.45}, "structure": {"cell": {"a": 5.838, "b": 7.473, "c": 9.917, "alpha": 83.63, "beta": 76.83, "gamma": 79.59}, "sites": [["Li", "2i", 0.0313, 0.1738, 0.3881], ["Li", "2i", 0.2897, 0.3203, 0.8552], ["Sr", "2i", 0.4762, 0.1159, 0.1283], ["Sr", "2i", 0.4957, 0.366, 0.3727], ["Al", "2i", 0.031, 0.939, 0.1244], ["Al", "2i", 0.0524, 0.4543, 0.6232], ["Al", "2i", 0.0635, 0.7035, 0.8669], ["Al", "2i", 0.3216, 0.057, 0.6003], ["Al", "2i", 0.325, 0.5597, 0.1019], ["Al", "2i", 0.3318, 0.7915, 0.3525], ["N", "2i", 0.1144, 0.4171, 0.2202], ["N", "2i", 0.1263, 0.145, 0.9957], ["N", "2i", 0.1507, 0.6324, 0.4716], ["N", "2i", 0.1589, 0.9093, 0.7387], ["N", "2i", 0.3018, 0.7908, 0.1674], ["N", "2i", 0.331, 0.2952, 0.6438], ["N", "2i", 0.3373, 0.0228, 0.4117], ["N", "2i", 0.3488, 0.5686, 0.9075]], "relaxed_in": "r²SCAN", "starting_structure": "a calculated one from the Materials Project"}, "ground_state": {"method": "r²SCAN", "program": "dft", "energy_above_hull_meV_per_atom": 0, "magnetic_order": "none"}, "notes_on_the_results": {"notes": ["The bands have a gap of 3.45 eV, against a gap of 3.45 eV without spin–orbit coupling.", "Within 0.3 eV of their bottom, the conduction bands have minima at the zone-boundary point k = (0.5, 0.5, 0.5) (one valley) and at the zone-boundary point k = (0.5, 0.5, 0.5) (one valley, 0.12 eV higher). Here k is in the reciprocal axes of the conventional cell. Valleys with a barrier of under 15 meV between them count as one. Where two bands cross, the interpolation can make the crossing look like a valley.", "The sums count the calculated bands' states within 1.2 eV of the band edges, with BoltzTraP2's limit on the Fermi function's argument (fd._FD_XMAX) set to 60. For the second set, our script finds the mean squared velocity at each energy in bins of 0.005 meV, on up to eight randomly shifted k-meshes.", "BoltzTraP2 interpolated the bands from 1,908 k-points that symmetry leaves distinct, and misses further points near the edges by about 1 meV. The crystal's lattice planes lie up to 9.6 Å apart, so each k-point near a band edge was put on a line of 16 across the zone, at right angles to those planes. As a check, the sums were repeated with lines of half as many, and with a Fourier series that is smoother from one line to the next, each time with other random shifts. That changes the given tables of Seebeck coefficients and conductivities by 2% or less, with a coefficient's size taken as at least 86 μV/K and at most 500.", "The highest power factor is sought among the dopings of 10¹⁷ to 10²¹ per cm³ that give the coefficient the carriers' own sign, and leave the Fermi level within 0.5 eV of the gap. At 300 K its coefficient is under 100 μV/K in size, so the carriers' own conduction of heat would leave a poor thermoelectric."]}, "run_times": {"this_property": ["r²SCAN+SOC single point with band energies, 4 runs (36 atoms, 30 k-points): from 47 s (bands at 53 k-points) to 3.5 min (bands at 132 k-points) on 16 vCPUs (Intel Xeon), summing to 8.3 min.", "r²SCAN+SOC single point with band energies, 7 runs (36 atoms, 30 k-points): from 3.3 min to 4.9 min (both of those: bands at 226 k-points) on 16 vCPUs (Intel Xeon), summing to 26 min.", "BoltzTraP2, band interpolation and Boltzmann transport, 3 runs (36 atoms, 20 bands): from 41 s (956 irreducible k-points) to 54 s (1,908 irreducible k-points) on 4 vCPUs (Intel Xeon), summing to 2.4 min.", "BoltzTraP2, band interpolation and search for valleys (36 atoms, 20 bands, 333 irreducible k-points): 3 s on 4 vCPUs (Intel Xeon).", "Together these used 9.4 vCPU-hours."]}}